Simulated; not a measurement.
{"formula": "DyTiO3Cl", "space_group": "C2/m", "property": "band gap", "method": {"name": "HSE06, without phonons or spin–orbit coupling", "program": "our DFT code"}, "notes": ["HSE06's band edges were sought on its k-mesh, at points where the ground state's bands lie at or near their edges, and where its own levels pointed to a narrower gap. So a place that symmetry doesn't fix is usually taken from those bands, and is only rough.", "Real 4f levels can lie within the gap, and absorb light below it.", "Coordinates of k are in the reciprocal axes of the conventional cell.", "The remaining notes are on the crystal's structure and ground state.", "Dy is calculated as trivalent, with its 4f electrons held in the core, so their moment and levels are left out. Its PAW file is pslibrary's, regenerated with an added f projector that was set by agreement with VASP."], "structure": {"cell": {"a": 9.758, "b": 3.886, "c": 9.818, "beta": 106.74}, "sites": [["Dy", "4i", 0.222, 0, 0.2043], ["Ti", "4i", 0.3811, 0, 0.57], ["O", "4i", 0.1684, 0, 0.4351], ["O", "4i", 0.3502, 0, 0.7483], ["O", "4i", 0.4222, 0, 0.3757], ["Cl", "4i", 0.113, 0, 0.9041]], "relaxed_in": "r²SCAN", "starting_structure": "a calculated one from the Materials Project"}, "values": {"band_gap_eV": 4.92, "gap_type": "indirect", "valence_top_at": "near k = (0.54, 0, −0.58)", "conduction_bottom_at": "zone-boundary point k = (1, 0, 0)", "least_direct_gap_eV": 4.95, "least_direct_gap_at": "near k = (0.58, 0, −0.57)"}, "ground_state": {"method": "r²SCAN", "program": "our DFT code", "energy_above_hull_meV_per_atom": 0, "band_gap_eV": 3.72, "magnetic_order_without_4f_moments": "none"}, "notes_on_the_results": {"on_the_method": {"known_error": "In our tests on 35 oxides of early transition metals to which it gave over 4 eV, HSE06's gap was always wider than the measured one, mostly an edge of absorption, by 1.0 eV on average."}}, "run_times": {"this_property": ["Our DFT code, HSE06 single point with band energies (12 atoms, 36 k-points, bands at 5 k-points): 34 s on 16 vCPUs (AMD EPYC)."]}}